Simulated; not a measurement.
{"formula": "BaIrP", "space_group": "P2_13", "property": "Bader charges", "method": {"name": "r²SCAN, with Bader's analysis of the density", "program": "our DFT code", "known_error": "In our tests on over 100 crystals, our DFT code's and VASP's mean charges of an element differed by 0.01 e in the median, and by about 0.3 e at most, in perchlorates, where our DFT code's match a calculation with all the electrons."}, "notes": ["A Bader charge is not an oxidation state: in a salt it's usually smaller, and in an alloy it also counts how the atoms share the space.", "Our own script averages the atoms' charges, and gives any maximum of the density on a bond between two like atoms of a non-metal or metalloid to those atoms.", "Electrons between the atoms, as in an electride, count as an atom's unless the density has a maximum there.", "The values leave out spin–orbit coupling.", "The remaining notes are on the crystal's structure and ground state.", "A real form can lie above another if it is made at high pressure or temperature. DFT can also misrank two forms, as r²SCAN puts rutile above anatase, and hcp Co above bcc."], "caution": "The crystal's structure or ground state is in some doubt; see the notes after the results.", "structure": {"cell": {"a": 6.502}, "sites": [["Ba", "4a", 0.1203, 0.1203, 0.1203], ["Ir", "4a", 0.8475, 0.8475, 0.8475], ["P", "4a", 0.4031, 0.4031, 0.4031]], "relaxed_in": "r²SCAN", "starting_structure": "a calculated one from the Materials Project"}, "values": {"mean_charges_e": {"Ba": 1.27, "Ir": -0.8, "P": -0.47}, "mean_basin_volumes_Å3": {"Ba": 24.9, "Ir": 24.4, "P": 19.4}}, "ground_state": {"method": "r²SCAN", "program": "our DFT code", "energy_above_hull_meV_per_atom": 19, "magnetic_order": "none"}, "notes_on_the_results": {"notes": ["The remaining notes are on the crystal's structure and ground state.", "The crystal lies 19 meV per atom above another structure of this formula, one built by analogy with a form of BaPdP, in space group Cmce."]}, "run_times": {"this_property": ["Our DFT code, r²SCAN single point with Bader charges (12 atoms, 432 k-points): 16 s on 4 vCPUs (AMD EPYC)."]}}